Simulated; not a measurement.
{"property": "migration barrier of a dopant or an impurity", "host": "Si", "host_structure": "diamond-cubic", "guest": "Ca", "defect": "interstitial Ca", "charge": 2, "unpaired_electrons": 0, "choice_of_charge": "Only this charge was tried. It needn't be the stable one at a given Fermi level.", "definition": "The highest point of the lowest path that was found on which the guest can travel without end in at least one direction, counted from the defect's lowest form (a form is a relaxed local minimum), at a fixed charge and spin. As for diffusion in equilibrium, the path needn't pass through that form, though a guest that starts there has to get out of it first. The guest may take a host atom's site while that atom stays beside it (within 3.3 Å for the lowest form, unless the path has a lower one, and about 4.7 Å on the way, or 0.3 Å more in the larger cell). It leaves out the energy to form the defect, and any trapping at others.", "method": "Plane-wave PAW DFT in our DFT code, on the host's r²SCAN lattice, with the supercell fixed and all atoms free. Forms were relaxed from many starts and joined by climbing-image elastic bands, in r²SCAN at 420 eV, in 64 sites with 2×2×2 k-points. The search then went on from its low forms and hops in 216 sites with one mean-value k-point. In all it took 35 relaxations and 15 bands in r²SCAN. r²SCAN's barrier is from single points on the deciding structures, at 520 eV with 2×2×2 k-points. HSE06's adds to each of those the change from r²SCAN to HSE06 in the 64-site cell, where both relaxed the forms and the bands. HSE06 had no search of its own. The barrier has no spin polarisation. Single points at 420 eV, with the searches' k-points, then tested the lowest form and the highest saddle against r²SCAN's triplet and, if that lay under 2.5 eV above, against a start with opposite spins. Warnings about magnetism can come from those. A charged cell has a uniform background, and no correction, which would nearly cancel in a barrier. There is no zero-point, thermal, spin–orbit or added dispersion term.", "known_errors": "Against measured barriers of interstitials, r²SCAN missed 13 in covalent semiconductors, mostly silicon, by 0.11 eV on average (at worst 0.75 too low); 5 of H, Li and He in TiO₂, SnO₂ and In₂O₃ by 0.42 eV on average (at worst 1.15 too low); and 10 loosely measured ones, most in nitrides, by 0.43 eV on average (at worst 1.15 too low). HSE06 did about as well. None was of a halogen or in HfO₂, ZrO₂ or Al₂O₃, and a measured barrier can include trapping or be along a harder direction. The search can miss a lower form or path. A second one, with other random starts and twice the effort, moved 3 of 97 barriers by over 0.1 eV. VASP, on the same structures, came within 0.02 eV of 18 r²SCAN barriers of closed-shell defects in hosts with a gap, on average, and 0.11 at worst.", "migration_barrier_eV": {"r2SCAN": 1.6, "HSE06": 1.64}, "r2SCAN_barrier_is_for_travel": "in all three dimensions", "directions": {"about": "These are r²SCAN's as relaxed, and those by extent count from form A. Directions and planes are in the conventional cell, and stand for their equivalents, which together may span more dimensions than one path does. All but the lowest had a lighter search, and so are upper bounds.", "r2SCAN_barriers_by_extent_of_travel_eV": {"in all three dimensions": 1.61}}, "path": {"about": "Structures and energies here are r²SCAN's as relaxed, before the final single points, and energies count from form A. A letter stands for all of a form's copies by symmetry, and a hop may be taken either way. Up to five of the lowest forms are listed, with those on the path. Other atoms than those named may lie well off their sites.", "forms": {"A": {"r2SCAN_energy_eV": 0.0, "is": "Ca between the sites. Nearest to the guest are 4 Si at 2.58 Å and 6 Si at 2.83 Å."}, "B": {"r2SCAN_energy_eV": 1.89, "is": "Ca between the sites. Nearest to the guest are 9 Si at 2.67 to 3.04 Å."}}, "hops": [{"hop": 1, "between": ["A", "A"], "largest_moves": "Ca by 2.4 Å", "r2SCAN_energies_along_it_eV": [0.0, 0.61, 1.61, 1.09, 0.23, 0.0], "is_the_highest": true}], "a_sequence_of_hops_that_repeats": [1], "at_the_highest_saddle": "Nearest to the guest are 6 Si at 2.57 Å."}, "r2SCAN_as_relaxed_by_sites_in_the_supercell_eV": {"64": 1.67, "216": 1.61, "64, for the larger cell's form and saddle": 1.67}, "structures": {"about": "The cells are the host's r²SCAN ones. The atoms are those within 4.5 Å of the guest, in Å from it, as r²SCAN relaxed them. The saddle needn't lie beside the lowest form.", "space_group": "Fd-3m (227)", "conventional_cell_ang": [[5.444, 0.0, 0.0], [0.0, 5.444, 0.0], [0.0, 0.0, 5.444]], "supercell_ang": [[0.0, -16.332, 0.0], [-16.332, 0.0, 0.0], [0.0, 0.0, -16.332]], "lowest_form": ["Ca 0.00 0.00 0.00", "Si -1.49 -1.49 1.49", "Si 1.49 -1.49 -1.49", "Si 1.49 1.49 1.49", "Si -1.49 1.49 -1.49", "Si 0.00 0.00 -2.83", "Si 0.00 2.83 0.00", "Si -2.83 0.00 0.00", "Si 0.00 -2.83 0.00", "Si 2.83 0.00 0.00", "Si 0.00 0.00 2.83"], "highest_saddle": ["Ca 0.00 0.00 0.00", "Si 2.30 0.80 0.81", "Si 0.80 2.30 -0.81", "Si -0.80 -2.30 0.81", "Si -2.30 -0.80 -0.81", "Si -0.81 0.81 -2.30", "Si 0.81 -0.81 2.30", "Si 1.99 -1.99 -1.99", "Si -1.99 1.99 1.99", "Si 0.66 -0.66 -3.43", "Si -0.66 0.66 3.43", "Si 3.44 -0.66 -0.65", "Si 0.66 -3.44 -0.65", "Si -0.66 3.44 0.65", "Si -3.44 0.66 0.66"]}, "warnings_in_any_run_including_those_set_aside": {"cutoff_below_recommended": "The cutoff of 420 eV is below the recommended 500 eV.", "neb_end_point": "The last end point is at least 1.816 eV higher than another geometry on the same side of the energy maximum, so the barrier from this end point is underestimated.", "lost_moment": "An atom or the cell lost its initial magnetic moment."}, "run_times": ["a first look at one charge, with several r²SCAN relaxations side by side, in our DFT code (65 atoms): 115 s on 16 vCPUs (AMD EPYC).", "a stretch of the search, which is many r²SCAN relaxations and elastic bands, in our DFT code, 2 runs (65 to 217 atoms): 1,019 to 1,861 s each on 16 vCPUs (AMD EPYC).", "r²SCAN single point, in our DFT code, 2 runs (65 atoms): 37 to 56 s each on 16 vCPUs (AMD EPYC).", "r²SCAN single point, at the higher cutoff and on the finer mesh, in our DFT code, 2 runs (217 atoms): 140 to 173 s each on 16 vCPUs (AMD EPYC).", "relaxations in r²SCAN and then in HSE06, in our DFT code (65 atoms): 80 s on 16 vCPUs (AMD EPYC).", "elastic bands in r²SCAN and then in HSE06, with their ends' relaxations, in our DFT code (65 atoms): 298 s on 16 vCPUs (AMD EPYC).", "HSE06 single point, in our DFT code (65 atoms): 75 s on 16 vCPUs (AMD EPYC).", "r²SCAN single points that test a closed shell against spin-polarised states, in our DFT code (217 atoms): 402 s on 16 vCPUs (AMD EPYC).", "r²SCAN and HSE06 single points that test a closed shell against spin-polarised states, in our DFT code, 2 runs (65 atoms): 410 to 449 s each on 16 vCPUs (AMD EPYC)."]}